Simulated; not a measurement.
{"formula": "NpB2C", "space_group": "R-3m", "property": "relaxed structure and formation energy", "method": {"name": "r²SCAN", "program": "dft", "known_error": "On compounds of Pa to Cm in our tests, with or without rVV10, it missed over 50 measured formation enthalpies by 0.07 to 0.08 eV per atom and 147 volumes by 2.2% on average."}, "notes": ["A learned potential took the relaxation's first steps, and DFT finished it. No distortion of lower symmetry was looked for, except any that an order of spins or orbitals brings, so the crystal may be unstable against one.", "The values with spin–orbit coupling rest on a further run, with no atom moved and the spins started along c. All the others leave it out. With Pa to Cm we haven't tested the coupling's effect on the formation energy, which can differ much between functionals.", "The hull is built from a list of measured and predicted phases of these elements, in the same method. Most of those were relaxed by a learned potential and then loosely by DFT, which in a few left the potential's cell as it was.", "In our tests the cohesive energies of Th to Cm missed by up to 1 eV per atom.", "The states at the Fermi level are averaged over about 0.1 eV.", "A label such as Np1 counts that element's sites, in the structure's order.", "Our list of phases has no other structure of this formula, so none was compared.", "A partly filled 5f shell has several states in r²SCAN, and a calculation can end in one that is up to 0.1 eV per atom above the lowest, with another gap and another ranking of the magnetic orders. In our tests, r²SCAN's volumes for metals with moments on uranium, plutonium or americium ran from 6% too small to 15% too large.", "The moments on neptunium are the spins alone, without the orbital moment, which opposes the spin and is usually as large or larger. The real moments on neptunium, and their order, may be quite different, and in many such metals they vanish.", "Neptunium has no stable isotope, so this crystal is radioactive.", "DFT can miss strong correlation in the 5f bands of neptunium, so the real states at the Fermi level may be quite different.", "r²SCAN can give a metal moments that are too large, or that the real one lacks, and can choose the wrong order."], "caution": "Some of these results are doubtful; see the notes after them.", "values": {"formation_energy_eV_per_atom": -0.506, "energy_above_hull_meV_per_atom": 0, "cohesive_energy_eV_per_atom": 6.6, "band_gap_eV": 0.0, "states_at_fermi_level_per_eV_per_atom": 0.33, "unenhanced_sommerfeld_coefficient_mJ_per_K2_per_mol_of_atoms": 0.77, "density_g_per_cm3": 9.88, "volume_Å3_per_atom": 11.37, "magnetic_order": "antiferromagnetic", "kind_of_order_is_decided_in_this_method": true, "net_moment_μB_per_formula_unit": 0.0, "formation_energy_with_spin_orbit_eV_per_atom": -0.5, "band_gap_with_spin_orbit_eV": 0.0, "states_at_fermi_level_with_spin_orbit_per_eV_per_atom": 0.32, "dimensions_of_bonding": 3, "is_polar": false, "nearest_neighbours_Å": {"B–C": 1.48, "Np–C": 2.49}, "neighbours": {"Np1": "6 C at 2.63 Å, 12 B at 3.02 Å and 2 Np at 3.44 Å", "Np2": "3 C at 2.49 Å, 12 B (6 at 2.73 and 6 at 2.90 Å) and 1 Np at 3.44 Å", "B": "1 C at 1.48 Å, 2 B at 1.80 Å and 2 Np at 2.73 Å", "C": "2 B at 1.48 Å (180° apart) and 4 Np (2 at 2.49 and 2 at 2.63 Å)"}, "lowest_mixture_of_other_formulas": [{"formula": "NpBC", "space_group": "Cmcm", "share_of_atoms": 0.5, "formation_energy_eV_per_atom": -0.478, "structure_is_by_analogy": true}, {"formula": "NpB4", "space_group": "P4/mbm", "share_of_atoms": 0.417, "formation_energy_eV_per_atom": -0.598, "structure_is_from": "the Materials Project"}, {"formula": "C", "share_of_atoms": 0.083}], "energy_above_that_mixture_meV_per_atom": -18}, "structure": {"cell": {"a": 6.566, "c": 10.968}, "sites": [["Np", "3a", 0, 0, 0], ["Np", "6c", 0, 0, 0.3133], ["B", "18g", 0.2739, 0, 0.5], ["C", "9d", 0.5, 0, 0.5]], "relaxed_in": "r²SCAN", "before_relaxation": {"source": "a calculated one from the Materials Project", "left_out_as_compressed": true, "compared_with": "the relaxed cell, which is over 3% larger"}}, "measured": ["The measured magnetic order is antiferromagnetic, by magnetic susceptibility and heat capacity, on a polycrystal, at low temperature (Klimczuk et al., arXiv:1512.04141, 2015).", "The measured Néel temperature is 68 K, by magnetic susceptibility, on a polycrystal (Klimczuk et al., arXiv:1512.04141, 2015).", "A real order can be non-collinear, or repeat over a longer distance than any of the few arrangements that are calculated."], "notes_on_the_results": {"notes": ["The formation energy is relative to α-Np, α-rhombohedral B and graphite.", "The relaxed crystal is itself among the listed phases, one from the Materials Project, and the Materials Project or the COD lists a sample in its space group.", "In its magnetic order, a distortion shifts atoms by up to 0.02 Å, which is averaged out in the structure that is given."]}, "run_times": {"relaxation_and_ground_state": ["r²SCAN single point, 4 runs (12 atoms, spin-polarised): from 17 s (80 k-points) to 61 s (400 k-points, light settings) on 4 vCPUs (AMD EPYC), summing to 2.7 min.", "r²SCAN single point, 9 runs (spin-polarised): from 25 s to 7.0 min (both of those: 24 atoms, 200 k-points, light settings) on 16 vCPUs, summing to 15 min.", "r²SCAN relaxation, 2 runs (spin-polarised): 40 s (12 atoms, 7×7×7 k-mesh, 6 steps) and 4.2 min (24 atoms, 144 k-points, 10 steps) on 16 vCPUs (AMD EPYC).", "r²SCAN single point with band energies (24 atoms, 320 k-points, bands at 248 k-points, spin-polarised): 93 s on 16 vCPUs (AMD EPYC).", "r²SCAN single point with density of states (24 atoms, 72 k-points, 576-point k-mesh for the density of states, spin-polarised): 32 s on 16 vCPUs (AMD EPYC).", "r²SCAN+SOC single point with density of states (24 atoms, 72 k-points, 576-point k-mesh for the density of states): 15 min on 16 vCPUs (AMD EPYC).", "Together these used 10 vCPU-hours."]}}